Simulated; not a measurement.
{"formula": "Ag8Au2Sn", "space_group": "C2/m", "property": "relaxed structure and formation energy", "method": {"name": "r²SCAN", "program": "dft", "known_error": "On alloys and other crystals with few anions or none in our tests, it missed measured formation enthalpies by 0.05 eV per atom and volumes by 1.5% on average. Its competing phases and elements may have used any of our builds. Put on one zero, their energies agreed within 0.13 meV per atom in nine of ten, but about one magnetic run in fifty ended in another state."}, "notes": ["A learned potential took the relaxation's first steps, and DFT finished it. No distortion of lower symmetry was looked for, except any that an order of spins or orbitals brings, so the crystal may be unstable against one.", "The values with spin–orbit coupling rest on a further run, with no atom moved. All the others leave it out.", "The hull is built from a list of measured and predicted phases of these elements, in the same method. Most of those were relaxed by a learned potential and then loosely by DFT, which in a few left the potential's cell as it was.", "In our tests the cohesive energies of 22 transition metals missed by 0.4 eV per atom on average, and a compound carries its elements' errors in proportion.", "The states at the Fermi level are averaged over about 0.1 eV.", "A label such as Ag1 counts that element's sites, in the structure's order.", "The formation energy is relative to fcc Ag, fcc Au and grey Sn.", "Our list of phases has no other structure of this formula, so none was compared.", "r²SCAN puts grey tin, the reference for Sn, about 0.1 eV per atom too far below white tin, the metal (against the real difference in Mehl et al., arXiv:2010.07168). So a metal's formation energy can be about 0.1 eV too high for each Sn atom, as our fit to measured intermetallics also finds, with a wide scatter. That changes its energy above the hull only where elemental Sn is a competing phase."], "structure": {"cell": {"a": 14.898, "b": 4.17, "c": 6.572, "beta": 105.68}, "sites": [["Ag", "4i", 0.0921, 0, 0.4583], ["Ag", "4i", 0.1833, 0, 0.9105], ["Ag", "4i", 0.3602, 0, 0.8127], ["Ag", "4i", 0.4533, 0, 0.277], ["Au", "4i", 0.2739, 0, 0.3632], ["Sn", "2a", 0, 0, 0]], "relaxed_in": "r²SCAN", "before_relaxation": {"source": "a calculated one from the Alexandria database", "space_group": "C2/m", "cell": {"a": 14.952, "b": 4.286, "c": 6.589, "beta": 105.83}, "sites": [["Ag", "4i", 0.0921, 0, 0.4596], ["Ag", "4i", 0.1836, 0, 0.9105], ["Ag", "4i", 0.3613, 0, 0.8127], ["Ag", "4i", 0.453, 0, 0.2754], ["Au", "4i", 0.2733, 0, 0.364], ["Sn", "2a", 0, 0, 0]]}}, "values": {"formation_energy_eV_per_atom": -0.02, "energy_above_hull_meV_per_atom": 28, "cohesive_energy_eV_per_atom": 3.03, "band_gap_eV": 0.0, "states_at_fermi_level_per_eV_per_atom": 0.27, "unenhanced_sommerfeld_coefficient_mJ_per_K2_per_mol_of_atoms": 0.64, "density_g_per_cm3": 11.62, "volume_Å3_per_atom": 17.87, "magnetic_order": "none", "formation_energy_with_spin_orbit_eV_per_atom": -0.018, "band_gap_with_spin_orbit_eV": 0.0, "states_at_fermi_level_with_spin_orbit_per_eV_per_atom": 0.27, "dimensions_of_bonding": 3, "is_polar": false, "nearest_neighbours_Å": {"Ag–Ag": 2.88, "Ag–Au": 2.88, "Ag–Sn": 2.95}, "neighbours": {"Ag1": "3 Au (2 at 2.91 and 1 at 2.94 Å), 8 Ag (3 at 2.91, 1 at 2.94 and 4 at 2.95 Å) and 1 Sn at 2.95 Å [cuboctahedron]", "Ag2": "8 Ag at 2.88 to 2.95 Å, 3 Au (1 at 2.92 and 2 at 2.93 Å) and 1 Sn at 2.95 Å [cuboctahedron]", "Ag3": "7 Ag (1 at 2.88, 4 at 2.95 and 2 at 2.99 Å), 3 Au (1 at 2.89 and 2 at 2.90 Å) and 2 Sn at 2.97 Å [cuboctahedron]", "Ag4": "1 Au at 2.88 Å, 9 Ag at 2.88 to 2.99 Å and 2 Sn at 2.97 Å [cuboctahedron]", "Au": "10 Ag at 2.88 to 2.94 Å and 2 Au at 2.96 Å [cuboctahedron]", "Sn": "12 Ag (4 at 2.95 and 8 at 2.97 Å) [cuboctahedron]"}, "lowest_mixture_of_other_formulas": [{"formula": "Ag8Au", "space_group": "I4/mmm", "share_of_atoms": 0.654, "formation_energy_eV_per_atom": -0.03, "structure_is_from": "Alexandria"}, {"formula": "Ag3Au", "space_group": "Pm-3m", "share_of_atoms": 0.194, "formation_energy_eV_per_atom": -0.059, "structure_is_from": "the Materials Project"}, {"formula": "Au2Sn3", "space_group": "Pnma", "share_of_atoms": 0.151, "formation_energy_eV_per_atom": -0.115, "structure_is_from": "our own calculations"}], "energy_above_that_mixture_meV_per_atom": 28}, "notes_on_the_results": {"notes": ["The relaxed crystal is itself among the listed phases, one from Alexandria.", "No lower state came from starting with parallel spins."]}, "run_times": {"relaxation_and_ground_state": ["The learned potential PET-MAD, first guess at the structure, which DFT may not use (11 atoms): 17 s on 4 vCPUs (AMD EPYC).", "r²SCAN single point, 2 runs (11 atoms): 16 s (200 k-points, light settings) and 18 s (64 k-points, spin-polarised) on 4 vCPUs (AMD EPYC).", "r²SCAN single point, 3 runs (11 atoms): from 11 s (200 k-points, spin-polarised, light settings) to 14 s (450 k-points) on 16 vCPUs (AMD EPYC), summing to 37 s.", "r²SCAN relaxation, 2 runs (11 atoms): 13 s (200 k-points, 5 steps) and 23 s (450 k-points, 4 steps) on 16 vCPUs (AMD EPYC).", "r²SCAN single point with band energies (11 atoms, 240 k-points, bands at 333 k-points): 18 s on 16 vCPUs (AMD EPYC).", "r²SCAN single point with density of states (11 atoms, 135 k-points, 1,080-point k-mesh for the density of states): 12 s on 16 vCPUs (AMD EPYC).", "r²SCAN+SOC single point with density of states (11 atoms, 135 k-points, 1,080-point k-mesh for the density of states): 79 s on 16 vCPUs (AMD EPYC).", "Together these used 52 vCPU-minutes."]}}